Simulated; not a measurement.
{"material": "amorphous GeO₂ on monolayer WS₂", "family": "amorphous insulators on monolayer channels", "design": {"channel": "WS2", "host": "Ge", "guest": null, "share": 0.3, "nitrogen": 0}, "what": "one periodic stack of amorphous GeO₂ and monolayer WS₂, with two interfaces", "formula": "W12Ge42H8O88S24", "method": "A stack is periodic, with one perfect trigonal prismatic sheet of 12 formula units between the two faces of a film of the insulator. The film was melted and quenched alone by the learned potential PET-MAD, with every mass set to 25 u, and four hydrogens on each face, which extra anions balance (two H₂O in an oxide). Restraints kept it within 21 Å, the anions apart, and each hydrogen on an anion near its face. That potential, with D3's dispersion, laid the sheet on the film and set the stack's height. Then r²SCAN+rVV10 relaxed its atoms for up to about eight steps at Γ, and r²SCAN at one other k-point lined up the sheet and the film's middle by the potentials at their atoms. The insulator's edges are medians over 6 cells of the glass alone, which PET-MAD quenched and r²SCAN relaxed. They are from PBE0 with 1/ε∞ of exact exchange, in one snapshot of PET-MAD's zero-point and 300 K vibrations. The sheet is cut from the 2H crystal, as r²SCAN+rVV10 relaxes that. Its edges are the free sheet's in HSE06, each moved as spin–orbit coupling moves r²SCAN's. The code is our DFT code, but for the crystal, the spin–orbit shifts and the glass's ε∞, which are VASP's.", "check_against_measurements": {"summary": "This method failed its check, against 20 barriers for holes by photoemission on MoS₂ and WS₂ of one or more layers. A change of insulator was 1.31 eV off (root mean square), where 0.5 was allowed and predicting no change gives 1.28. The values were 1.0 eV off, and the worst, one each of TiO₂ and ZnO, 2.5 eV. Three changes of channel on silica were 0.95 eV off, against 0.57. Six conduction edges by internal photoemission were from 0.4 eV too low to 1.4 eV too high. These figures are from before hydrogen was tethered to the anions in the melt. The channel's gap, which the barrier for electrons subtracts, is unchecked, as are the density, the permittivity and the bonds.", "properties": {}}, "caveats": ["The barriers rest on the dipoles of the film's faces, which the potential and the assumed amount of hydrogen set, and the standard errors leave that out. The potential feels no long-range field, and nothing keeps a film unpolarised. So a stack's barriers are for the film's middle, between faces whose own can differ by 2 eV. An insulator that is grown on a sheet may meet it quite differently, and its screening of the sheet's gap isn't included.", "A stack has a gap if r²SCAN gives it over 0.3 eV at its one k-point. The others are averaged in, and the mean is unsound if they are the majority.", "By our own rule, a cell is partly crystallised if its cations' strongest Bragg peak is over half a perfect crystal's. Glassy ones have 0.15 to 0.4 of it, and some lie between.", "The hybrid's gaps of these glasses can miss those of real films by about 2 eV either way. Silica's is 9.9 eV against a measured 8.9 (Afanas'ev and Stesmans, 2000).", "The quick quench leaves defects in some films, such as molecules of water, or silicon with under four anions."], "this_stack": {"electron_barrier_ev": -0.08, "hole_barrier_ev": 4.635, "r2scan_gap_at_one_k_point_ev": 1.613}, "mean_of_all_stacks": {"electron_barrier_ev": 0.341, "hole_barrier_ev": 4.214, "percent_with_a_gap": 100.0}, "partly_crystallised": false, "strongest_bragg_peak_of_the_cations": 0.272, "closest_pair_across_without_hydrogen": {"atoms": "S–O", "angstrom": 2.85}, "hydrogens_on_no_anion": 0, "quench_ps": 15.0, "structure_from_learned_potential": {"lattice_angstrom": [[10.97, 0.0, 0.0], [-5.485, 9.5, 0.0], [0.0, 0.0, 27.556]], "sites_fractional": [["W", 0.1523, 0.6474, 0.059], ["S", 0.818, 0.3129, 0.0026], ["S", 0.8203, 0.3139, 0.1162], ["W", 0.319, 0.9794, 0.0595], ["S", 0.9852, 0.6463, 0.0025], ["S", 0.9862, 0.6474, 0.1159], ["W", 0.1531, 0.1467, 0.0592], ["S", 0.8174, 0.8129, 0.0025], ["S", 0.8191, 0.8141, 0.1159], ["W", 0.3191, 0.4797, 0.06], ["S", 0.9858, 0.1462, 0.0026], ["S", 0.986, 0.1468, 0.1154], ["W", 0.4856, 0.8134, 0.0598], ["S", 0.1535, 0.4802, 0.0025], ["S", 0.1505, 0.4797, 0.1149], ["W", 0.4861, 0.313, 0.06], ["S", 0.1528, 0.9804, 0.0025], ["S", 0.1518, 0.98, 0.1159], ["W", 0.6525, 0.6465, 0.0597], ["S", 0.3207, 0.3144, 0.0033], ["S", 0.3185, 0.3132, 0.1164], ["W", 0.8183, 0.9795, 0.0593], ["S", 0.4849, 0.6453, 0.0038], ["S", 0.4862, 0.6472, 0.1165], ["W", 0.6522, 0.1466, 0.06], ["S", 0.3202, 0.8134, 0.0025], ["S", 0.3184, 0.8127, 0.1161], ["W", 0.8188, 0.4799, 0.0596], ["S", 0.486, 0.1467, 0.0032], ["S", 0.485, 0.146, 0.1166], ["W", 0.985, 0.8132, 0.0591], ["S", 0.6516, 0.4791, 0.0032], ["S", 0.6526, 0.4807, 0.1166], ["W", 0.9848, 0.3129, 0.0588], ["S", 0.6521, 0.9808, 0.0034], ["S", 0.6523, 0.9794, 0.1164], ["O", 0.2315, 0.0724, 0.317], ["Ge", 0.5119, 0.976, 0.5291], ["Ge", 0.5811, 0.339, 0.3668], ["O", 0.2239, 0.2598, 0.675], ["O", 0.3741, 0.5324, 0.365], ["Ge", 0.3377, 0.4401, 0.6869], ["Ge", 0.3193, 0.749, 0.3571], ["O", 0.3206, 0.2432, 0.594], ["O", 0.2655, 0.6444, 0.3047], ["Ge", 0.9137, 0.6377, 0.4677], ["Ge", 0.0642, 0.4165, 0.7747], ["Ge", 0.9945, 0.1209, 0.7292], ["O", 0.4408, 0.543, 0.4724], ["O", 0.7464, 0.3681, 0.3508], ["Ge", 0.6888, 0.9077, 0.5961], ["O", 0.804, 0.7579, 0.2299], ["O", 0.5654, 0.812, 0.9169], ["Ge", 0.3055, 0.0288, 0.3655], ["Ge", 0.3075, 0.2102, 0.8685], ["Ge", 0.0458, 0.6995, 0.6228], ["Ge", 0.5824, 0.4418, 0.8623], ["O", 0.967, 0.0632, 0.6686], ["O", 0.5487, 0.8185, 0.7503], ["O", 0.5213, 0.0219, 0.8773], ["O", 0.492, 0.4788, 0.6564], ["O", 0.4675, 0.2794, 0.8994], ["Ge", 0.7652, 0.2207, 0.3442], ["O", 0.2075, 0.3011, 0.5084], ["O", 0.7175, 0.8478, 0.8343], ["O", 0.7677, 0.0784, 0.2302], ["O", 0.8501, 0.1071, 0.5007], ["O", 0.1817, 0.5467, 0.4947], ["O", 0.9041, 0.3495, 0.8039], ["O", 0.4918, 0.8176, 0.3767], ["O", 0.1994, 0.6798, 0.4038], ["Ge", 0.7405, 0.2186, 0.5933], ["O", 0.7925, 0.1713, 0.4012], ["O", 0.6154, 0.1027, 0.3097], ["O", 0.992, 0.9665, 0.4812], ["O", 0.1618, 0.2787, 0.3278], ["O", 0.3343, 0.5392, 0.5715], ["O", 0.9715, 0.8132, 0.8206], ["O", 0.6455, 0.2788, 0.7519], ["Ge", 0.7183, 0.8755, 0.7717], ["Ge", 0.1257, 0.9513, 0.7948], ["O", 0.1187, 0.6068, 0.5957], ["O", 0.514, 0.3953, 0.3192], ["Ge", 0.3502, 0.4836, 0.8052], ["O", 0.7689, 0.5609, 0.5067], ["O", 0.6556, 0.5786, 0.8136], ["O", 0.2687, 0.5446, 0.6676], ["Ge", 0.7379, 0.0541, 0.4497], ["O", 0.6051, 0.4478, 0.4168], ["Ge", 0.4569, 0.3984, 0.4525], ["Ge", 0.295, 0.487, 0.5112], ["O", 0.3343, 0.8571, 0.5279], ["O", 0.2137, 0.8805, 0.7632], ["Ge", 0.0182, 0.9236, 0.4229], ["Ge", 0.6382, 0.9829, 0.2743], ["O", 0.914, 0.2694, 0.3083], ["Ge", 0.4798, 0.3329, 0.6265], ["O", 0.8321, 0.0524, 0.7591], ["O", 0.7937, 0.7831, 0.7438], ["O", 0.2803, 0.5986, 0.2052], ["Ge", 0.0889, 0.0965, 0.3235], ["O", 0.1703, 0.3954, 0.8184], ["Ge", 0.6231, 0.2157, 0.6927], ["O", 0.0649, 0.3276, 0.6091], ["O", 0.1942, 0.9668, 0.4159], ["O", 0.9828, 0.0047, 0.3737], ["Ge", 0.7787, 0.4909, 0.5627], ["O", 0.4253, 0.6373, 0.8377], ["Ge", 0.9248, 0.0152, 0.5297], ["Ge", 0.1895, 0.7418, 0.7252], ["O", 0.4931, 0.6095, 0.2694], ["O", 0.1603, 0.5957, 0.7604], ["O", 0.6101, 0.0528, 0.6928], ["O", 0.9945, 0.0666, 0.2697], ["Ge", 0.291, 0.2108, 0.5316], ["O", 0.0508, 0.3036, 0.7278], ["O", 0.8703, 0.6205, 0.6061], ["O", 0.3078, 0.2896, 0.4147], ["Ge", 0.6567, 0.8337, 0.3699], ["O", 0.8333, 0.3645, 0.5552], ["O", 0.2465, 0.0439, 0.5137], ["Ge", 0.1898, 0.8782, 0.5366], ["Ge", 0.7745, 0.3923, 0.7921], ["O", 0.7349, 0.9029, 0.4257], ["O", 0.0476, 0.3185, 0.2179], ["O", 0.3395, 0.8119, 0.6885], ["O", 0.66, 0.6802, 0.3564], ["O", 0.4896, 0.8569, 0.2442], ["O", 0.2516, 0.0479, 0.8407], ["Ge", 0.5107, 0.5505, 0.3266], ["Ge", 0.0914, 0.1888, 0.6275], ["O", 0.608, 0.395, 0.5832], ["O", 0.9359, 0.5013, 0.4444], ["O", 0.5692, 0.8624, 0.5488], ["O", 0.4739, 0.2126, 0.6695], ["O", 0.069, 0.1003, 0.5708], ["O", 0.1045, 0.0796, 0.764], ["O", 0.4557, 0.2995, 0.5012], ["O", 0.795, 0.0945, 0.6012], ["Ge", 0.1932, 0.5066, 0.6098], ["Ge", 0.3801, 0.6767, 0.2563], ["Ge", 0.5846, 0.7151, 0.8707], ["O", 0.8671, 0.5622, 0.7669], ["Ge", 0.9331, 0.1855, 0.2576], ["Ge", 0.1045, 0.5275, 0.438], ["O", 0.0581, 0.738, 0.5052], ["O", 0.0981, 0.3818, 0.41], ["O", 0.7259, 0.9302, 0.3158], ["O", 0.3937, 0.4974, 0.7452], ["Ge", 0.5184, 0.8717, 0.6939], ["O", 0.4716, 0.1634, 0.3832], ["O", 0.4042, 0.3633, 0.8272], ["O", 0.3173, 0.8963, 0.3363], ["O", 0.5645, 0.1141, 0.5717], ["O", 0.5983, 0.8208, 0.6488], ["O", 0.0497, 0.7009, 0.686], ["O", 0.5938, 0.5768, 0.9018], ["O", 0.8111, 0.8723, 0.5675], ["O", 0.6999, 0.3792, 0.8495], ["O", 0.9077, 0.7404, 0.4204], ["O", 0.1402, 0.8684, 0.5978], ["O", 0.1689, 0.2193, 0.8954], ["O", 0.5782, 0.0345, 0.4704], ["Ge", 0.8225, 0.6853, 0.7877], ["O", 0.7571, 0.3045, 0.6497], ["Ge", 0.2313, 0.3694, 0.3811], ["H", 0.0534, 0.2755, 0.1879], ["H", 0.7083, 0.7127, 0.2414], ["H", 0.8514, 0.8471, 0.2466], ["H", 0.1988, 0.5078, 0.2135], ["H", 0.4394, 0.9916, 0.8571], ["H", 0.1359, 0.2666, 0.8735], ["H", 0.5478, 0.117, 0.8865], ["H", 0.5583, 0.8911, 0.9037]]}, "structure_after_r2scan": {"lattice_angstrom": [[10.97, 0.0, 0.0], [-5.485, 9.5, 0.0], [0.0, 0.0, 27.556]], "sites_fractional": [["W", 0.1373, 0.6395, 0.0596], ["S", 0.8024, 0.3051, 0.0031], ["S", 0.805, 0.3063, 0.1173], ["W", 0.3039, 0.9721, 0.0601], ["S", 0.9699, 0.6388, 0.0028], ["S", 0.9713, 0.6398, 0.1169], ["W", 0.1377, 0.1391, 0.0599], ["S", 0.8031, 0.8055, 0.0028], ["S", 0.8039, 0.8055, 0.1169], ["W", 0.3041, 0.472, 0.0601], ["S", 0.9701, 0.138, 0.0029], ["S", 0.9706, 0.1388, 0.1166], ["W", 0.4705, 0.8055, 0.0601], ["S", 0.1375, 0.4721, 0.0027], ["S", 0.136, 0.4718, 0.1157], ["W", 0.4707, 0.3055, 0.0606], ["S", 0.1377, 0.9726, 0.0029], ["S", 0.1369, 0.972, 0.1168], ["W", 0.6373, 0.6388, 0.06], ["S", 0.3052, 0.3058, 0.0033], ["S", 0.3034, 0.3055, 0.1173], ["W", 0.8031, 0.9717, 0.0601], ["S", 0.4701, 0.6382, 0.0034], ["S", 0.471, 0.6388, 0.117], ["W", 0.6371, 0.1393, 0.0609], ["S", 0.3048, 0.8062, 0.0028], ["S", 0.3034, 0.8053, 0.1168], ["W", 0.8042, 0.4724, 0.0602], ["S", 0.4711, 0.1391, 0.0036], ["S", 0.4697, 0.1383, 0.1176], ["W", 0.9702, 0.8057, 0.0598], ["S", 0.6371, 0.4713, 0.0035], ["S", 0.6378, 0.4728, 0.1173], ["W", 0.9698, 0.3051, 0.0594], ["S", 0.6371, 0.9744, 0.0041], ["S", 0.6367, 0.9714, 0.1175], ["O", 0.2268, 0.0691, 0.3157], ["Ge", 0.5102, 0.97, 0.5299], ["Ge", 0.5814, 0.3443, 0.3674], ["O", 0.2513, 0.2748, 0.68], ["O", 0.3785, 0.5338, 0.3655], ["Ge", 0.3603, 0.4561, 0.6885], ["Ge", 0.3219, 0.7547, 0.3598], ["O", 0.3148, 0.2489, 0.5954], ["O", 0.2627, 0.6439, 0.3092], ["Ge", 0.9111, 0.6426, 0.468], ["Ge", 0.0725, 0.4142, 0.7722], ["Ge", 0.0123, 0.1221, 0.7259], ["O", 0.4285, 0.543, 0.4697], ["O", 0.7475, 0.3719, 0.354], ["Ge", 0.6966, 0.9099, 0.5947], ["O", 0.7982, 0.7435, 0.2437], ["O", 0.5901, 0.8234, 0.9156], ["Ge", 0.3054, 0.0327, 0.3646], ["Ge", 0.3169, 0.2134, 0.8672], ["Ge", 0.0423, 0.6904, 0.6236], ["Ge", 0.594, 0.4433, 0.8608], ["O", 0.005, 0.0665, 0.6653], ["O", 0.558, 0.8196, 0.7477], ["O", 0.5481, 0.0325, 0.8725], ["O", 0.5096, 0.4895, 0.6549], ["O", 0.4775, 0.2839, 0.8977], ["Ge", 0.7644, 0.2235, 0.3459], ["O", 0.1941, 0.3021, 0.5083], ["O", 0.7286, 0.8445, 0.8295], ["O", 0.759, 0.0773, 0.2321], ["O", 0.8499, 0.109, 0.5017], ["O", 0.1682, 0.5419, 0.4946], ["O", 0.9108, 0.3441, 0.8007], ["O", 0.491, 0.8171, 0.3821], ["O", 0.2036, 0.6922, 0.4074], ["Ge", 0.7423, 0.2145, 0.5928], ["O", 0.791, 0.1758, 0.4036], ["O", 0.6126, 0.1093, 0.3119], ["O", 0.0156, 0.9927, 0.4802], ["O", 0.1643, 0.2822, 0.3251], ["O", 0.3389, 0.5476, 0.5691], ["O", 0.9789, 0.8146, 0.8192], ["O", 0.6536, 0.2864, 0.7499], ["Ge", 0.7288, 0.8717, 0.767], ["Ge", 0.1355, 0.9526, 0.7951], ["O", 0.1109, 0.5921, 0.5979], ["O", 0.5197, 0.4017, 0.3187], ["Ge", 0.3627, 0.4895, 0.8051], ["O", 0.7681, 0.5616, 0.5075], ["O", 0.6646, 0.5713, 0.8096], ["O", 0.2879, 0.5557, 0.667], ["Ge", 0.7364, 0.0554, 0.4507], ["O", 0.5966, 0.4473, 0.4184], ["Ge", 0.4437, 0.3961, 0.4516], ["Ge", 0.2868, 0.488, 0.5099], ["O", 0.3332, 0.8461, 0.5311], ["O", 0.2204, 0.8793, 0.7626], ["Ge", 0.0207, 0.9316, 0.4222], ["Ge", 0.6308, 0.9861, 0.2768], ["O", 0.9122, 0.2674, 0.3104], ["Ge", 0.4827, 0.3359, 0.6266], ["O", 0.8424, 0.0461, 0.7507], ["O", 0.8021, 0.7761, 0.74], ["O", 0.2694, 0.6036, 0.2077], ["Ge", 0.0875, 0.099, 0.322], ["O", 0.1813, 0.3967, 0.8155], ["Ge", 0.627, 0.2176, 0.6917], ["O", 0.0879, 0.3264, 0.6107], ["O", 0.1936, 0.9669, 0.4151], ["O", 0.9837, 0.0117, 0.3735], ["Ge", 0.7752, 0.4843, 0.5621], ["O", 0.4355, 0.6391, 0.8396], ["Ge", 0.9313, 0.0215, 0.5286], ["Ge", 0.1944, 0.7409, 0.7247], ["O", 0.4884, 0.6136, 0.2695], ["O", 0.17, 0.5936, 0.7578], ["O", 0.6128, 0.0546, 0.6916], ["O", 0.9874, 0.0657, 0.2697], ["Ge", 0.2692, 0.2023, 0.5311], ["O", 0.058, 0.3022, 0.7249], ["O", 0.8662, 0.6102, 0.6069], ["O", 0.2946, 0.287, 0.4141], ["Ge", 0.6559, 0.8356, 0.3717], ["O", 0.8295, 0.3582, 0.5533], ["O", 0.2675, 0.0463, 0.5186], ["Ge", 0.1918, 0.8745, 0.5379], ["Ge", 0.7845, 0.3932, 0.7912], ["O", 0.7381, 0.9063, 0.4274], ["O", 0.0405, 0.3206, 0.2193], ["O", 0.3441, 0.8151, 0.6873], ["O", 0.661, 0.6841, 0.3571], ["O", 0.4792, 0.8592, 0.2488], ["O", 0.2633, 0.0498, 0.84], ["Ge", 0.5143, 0.5563, 0.3255], ["Ge", 0.1334, 0.1988, 0.6271], ["O", 0.6016, 0.3846, 0.5804], ["O", 0.933, 0.5091, 0.4421], ["O", 0.5781, 0.8626, 0.5469], ["O", 0.4766, 0.2129, 0.6681], ["O", 0.0821, 0.1018, 0.5677], ["O", 0.1167, 0.083, 0.7646], ["O", 0.4373, 0.3023, 0.5025], ["O", 0.8034, 0.0959, 0.6017], ["Ge", 0.2034, 0.5081, 0.6108], ["Ge", 0.371, 0.6775, 0.2585], ["Ge", 0.5999, 0.7212, 0.87], ["O", 0.8837, 0.5637, 0.767], ["Ge", 0.9262, 0.1852, 0.2578], ["Ge", 0.1011, 0.5327, 0.4367], ["O", 0.0571, 0.7425, 0.5049], ["O", 0.0959, 0.3921, 0.4055], ["O", 0.7205, 0.9363, 0.3186], ["O", 0.4177, 0.5184, 0.7459], ["Ge", 0.5229, 0.8735, 0.6925], ["O", 0.4673, 0.17, 0.384], ["O", 0.4128, 0.3652, 0.8254], ["O", 0.327, 0.904, 0.3374], ["O", 0.5646, 0.1045, 0.574], ["O", 0.6044, 0.8242, 0.6472], ["O", 0.0516, 0.6976, 0.6865], ["O", 0.6151, 0.5842, 0.8988], ["O", 0.8217, 0.8773, 0.5664], ["O", 0.7109, 0.3784, 0.8486], ["O", 0.901, 0.75, 0.4235], ["O", 0.1377, 0.8592, 0.5986], ["O", 0.1743, 0.2162, 0.8931], ["O", 0.5761, 0.0341, 0.4718], ["Ge", 0.8327, 0.6841, 0.7859], ["O", 0.7598, 0.305, 0.6482], ["Ge", 0.2287, 0.3739, 0.3784], ["H", 0.0419, 0.2828, 0.1876], ["H", 0.7022, 0.718, 0.2368], ["H", 0.8452, 0.843, 0.2507], ["H", 0.1874, 0.5119, 0.2149], ["H", 0.4523, 0.0024, 0.8632], ["H", 0.1436, 0.2685, 0.8729], ["H", 0.5852, 0.1286, 0.8831], ["H", 0.5843, 0.9036, 0.9023]]}, "definitions": "The barrier for holes is the channel's valence edge less the insulator's, and that for electrons is the insulator's conduction edge less the channel's. By our own rule, the glass's valence edge passes over one filled level for every 20 anions, which in oxides usually puts it 0.2 to 0.7 eV under the highest, and with nitrogen can put it further. Its conduction edge passes over up to as many empty levels that are spread over fewer than ten atoms.", "run_times": ["r²SCAN and HSE06 on the channel in our DFT code, 2 runs (3 to 12 atoms): 22 to 28 s each on 16 vCPUs (AMD EPYC, Intel Xeon).", "melt, quench and vibrations of the glass with PET-MAD, 6 runs (114 atoms): 2,234 to 2,953 s each on 4 vCPUs (AMD EPYC).", "r²SCAN relaxation of the glass in our DFT code, 6 runs (114 atoms): 148 to 634 s each on 16 vCPUs (AMD EPYC, Intel Xeon).", "levels of the glass in our DFT code, once with HSE06 and twice with dielectric-dependent PBE0, 6 runs (114 atoms): 408 to 4,064 s each on 16 vCPUs (AMD EPYC, Intel Xeon).", "melt and quench of the film with PET-MAD, 16 runs (138 atoms): 2,166 to 3,931 s each on 4 vCPUs (AMD EPYC).", "relaxation of the sheet on the film with PET-MAD and D3, 16 runs (174 atoms): 243 to 944 s each on 4 vCPUs (AMD EPYC, Intel Xeon).", "r²SCAN+rVV10 relaxation of the stack in our DFT code, 16 runs (174 atoms): 64 to 378 s each on 16 vCPUs (AMD EPYC, Intel Xeon)."]}